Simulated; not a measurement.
{"material": "amorphous SiO₂/largely crystalline HfO₂ with an oxide layer of 75% V and 25% Be", "family": "dipole layers between amorphous silica and largely crystalline hafnia", "design": {"dopant": "Be", "codopant": "V", "share": 75}, "added_cations_1e14_per_cm2": {"Be": 1.81, "V": 5.44}, "method": "Learned potentials made this structure. NEP89 quenched the two films, and PET-MAD relaxed them, and then, with every mass set to 25 u, melted the middle of the stack at 5000 K, held it at 3200 K for 4.5 ps, cooled it to 1400 K in 9 ps and then to 100 K, and relaxed it. r²SCAN at 500 eV (PAW, Γ point, dipole correction) then relaxed it for up to 12 steps, towards 0.12 eV/Å. Atoms tagged 0 stayed where the potentials put them, and those tagged 2 moved as one body. The undoped stacks' and crystalline oxides' values were calculated beforehand in the DFT code, with the same PAW files. A threshold shift is the vacuum step of a blank, which is the same stack with a layer of HfO₂, less this stack's.", "check_against_measurements": "This method missed its check: for six elements, differences between mean shifts were 0.32 V off, where 0.25 was allowed and predicting no change gives 0.44. That supports a large change's direction, and not its size. The other quantities are unchecked. No measured shift was compared for Be. No measured shift was compared for V.", "limits": "There is no silicon channel, gate metal or fixed charge, and the layer was put at the interface by hand. The potentials have no explicit long-range electrostatics. PET-MAD's energies favour large dipoles more than r²SCAN's do, so it probably exaggerates differences between layers. The slab's free faces can set its gap. The melt's height is fixed by an assumed volume for each oxide, which the added thickness mostly repeats.", "note": "This is one small glass. Its step scatters from glass to glass by 0.6 to 1.2 V, depending on the layer, so only the mean of many is a prediction. A state's shares are as the DFT code divides it among the atoms, and another division would give other shares.", "zero_of_the_shifts": "The blank only adds HfO₂ to HfO₂, which should shift nothing, yet its vacuum step lies 0.26 ± 0.05 V from that of the stack with no layer, for an unknown cause. So the zero of these shifts is unsure by about that much, and those from the blank were mostly more negative than the measured ones.", "threshold_shift_of_all_cells_V": {"mean": 0.0, "standard_error": 0.072, "cells": 127, "mean_from_the_stack_with_no_layer": 0.265}, "r2SCAN": {"vacuum_step_hafnia_less_silica_eV": -1.07, "slab_gap_eV": 1.45, "highest_filled_state_shares": {"O": 0.95, "Si": 0.0, "Hf": 0.05, "V": 0.0, "Be": 0.0}, "lowest_empty_state_shares": {"O": 0.23, "Si": 0.0, "Hf": 0.01, "V": 0.75, "Be": 0.0}, "threshold_shift_V": -0.771, "largest_force_left_eV_per_angstrom": 0.089, "dopants": {"Be": {"effective_coordination_number": 2.9, "oxygen_bond_angstrom": 1.576, "share_of_its_oxygens_on_Si": 0.5, "share_of_its_oxygens_on_Hf": 0.33}, "V": {"effective_coordination_number": 3.89, "oxygen_bond_angstrom": 1.731, "share_of_its_oxygens_on_Si": 0.22, "share_of_its_oxygens_on_Hf": 0.52}}, "Si_O_Si_bridges": 44, "oxygens_on_one_Si": 8, "O_O_bonds": 0}, "structure_from_the_learned_potentials": {"cell_angstrom": [10.5, 10.5, 30.0], "elements": "O Si O Si O O Si Si O Si O Si O O O O Si O O O O Si Si O O O Si O O O O O Si O O O O Si O O O O Si O O Si Si Si O O O Si O O Si O O O O O O Si Si O O O O O Si Si Si Si O Hf O O Hf O O O Hf Hf O O O Hf O Hf O Hf O O Hf O O O O Hf O O O O O Hf Hf O O Hf Hf O O Hf Hf O Hf O O Hf O O O O O O O O Hf O Hf O Hf O O O O O O Hf O O O Hf Hf Hf V O O O O O O O V O O O V V O Be V O O V O Be O O O", "tags": "0011100001111100010101111001100101010111011010111111001101100000000000111122222221121211112122221211111121212222222221211112222111221212111121111111111111111111111111111", "positions_angstrom": [[10.264, 2.8, 5.683], [2.263, 7.018, 7.228], [8.85, 7.522, 18.679], [7.521, 1.623, 14.088], [3.852, 8.157, 10.878], [3.798, 2.827, 8.472], [10.419, 5.594, 7.723], [8.931, 3.667, 6.192], [3.517, 6.931, 6.224], [5.817, 6.272, 13.742], [4.023, 0.845, 10.029], [3.3, 2.283, 9.894], [7.989, 4.104, 11.026], [5.949, 3.465, 12.352], [2.628, 7.058, 8.808], [5.298, 7.05, 8.048], [6.586, 6.3, 8.64], [9.043, 1.275, 14.706], [7.691, 7.498, 8.706], [8.826, 6.565, 10.845], [1.378, 5.684, 7.044], [0.404, 1.792, 11.123], [5.245, 0.12, 12.882], [6.556, 1.913, 10.156], [0.413, 0.188, 11.212], [4.754, 1.205, 6.531], [3.985, 2.627, 6.868], [5.93, 10.304, 11.394], [1.115, 1.93, 15.453], [5.816, 10.239, 8.502], [1.142, 0.468, 6.313], [6.065, 7.512, 14.695], [9.658, 3.0, 8.753], [4.407, 6.604, 12.896], [2.437, 2.69, 6.32], [3.391, 4.095, 13.122], [10.167, 6.987, 8.5], [7.548, 5.649, 11.238], [3.992, 3.343, 10.853], [6.453, 0.414, 13.964], [7.506, 3.908, 5.406], [1.223, 8.213, 10.717], [5.627, 0.527, 9.969], [3.308, 9.922, 7.623], [9.607, 2.302, 10.234], [5.055, 7.336, 6.461], [0.436, 9.486, 10.143], [9.048, 7.518, 9.547], [6.34, 5.85, 10.168], [7.948, 1.954, 12.539], [9.392, 9.026, 9.958], [3.01, 5.644, 12.83], [1.452, 8.335, 6.719], [1.031, 9.946, 8.72], [2.573, 7.355, 10.404], [1.766, 2.251, 10.39], [5.306, 8.948, 6.237], [2.4, 6.011, 11.38], [3.789, 6.457, 16.464], [5.923, 6.235, 5.596], [10.247, 4.506, 8.905], [1.723, 9.815, 7.298], [6.281, 4.722, 6.167], [6.855, 5.044, 7.656], [4.933, 3.802, 6.239], [8.547, 2.899, 7.575], [9.44, 5.187, 6.502], [0.447, 2.175, 8.168], [0.943, 2.064, 6.598], [4.836, 10.209, 7.196], [4.387, 3.062, 12.379], [7.123, 2.795, 11.427], [0.362, 3.561, 17.338], [7.651, 4.059, 19.126], [0.624, 6.376, 24.531], [0.619, 8.817, 24.593], [9.374, 2.429, 24.17], [2.37, 6.425, 22.572], [4.12, 6.374, 24.529], [2.371, 1.177, 22.588], [2.37, 7.671, 24.161], [2.427, 1.331, 20.358], [0.761, 2.539, 20.622], [9.37, 9.15, 22.779], [0.21, 1.211, 18.511], [5.873, 2.429, 24.17], [2.378, 7.976, 18.812], [5.536, 7.613, 16.61], [9.293, 10.007, 19.386], [2.405, 6.699, 20.43], [5.868, 6.429, 22.572], [5.842, 10.408, 18.951], [0.623, 5.012, 23.054], [2.371, 3.895, 22.773], [7.622, 8.818, 24.594], [0.622, 3.574, 24.589], [8.721, 2.419, 19.821], [9.371, 7.673, 24.163], [5.906, 7.823, 18.748], [2.606, 3.996, 16.052], [0.769, 0.009, 20.818], [4.171, 5.242, 20.898], [0.498, 7.798, 20.386], [9.384, 6.552, 20.486], [4.121, 10.264, 23.07], [2.496, 10.488, 18.834], [9.374, 6.425, 22.576], [0.864, 4.034, 19.305], [7.622, 10.265, 23.073], [5.873, 3.9, 22.775], [7.622, 1.132, 24.547], [2.372, 2.427, 24.171], [0.621, 10.264, 23.071], [9.375, 3.895, 22.771], [7.625, 5.012, 23.052], [0.625, 1.13, 24.547], [4.119, 8.816, 24.591], [5.763, 1.188, 20.506], [4.122, 1.13, 24.546], [6.966, 2.801, 15.032], [4.152, 7.79, 20.593], [4.374, 9.084, 17.028], [0.941, 5.907, 16.667], [5.872, 9.154, 22.783], [7.625, 3.574, 24.585], [5.872, 1.181, 22.588], [5.87, 7.672, 24.161], [5.06, 3.616, 17.047], [7.455, 9.191, 19.385], [4.078, 0.005, 20.884], [4.121, 5.011, 23.054], [2.37, 9.15, 22.78], [7.703, 5.157, 20.876], [9.372, 1.176, 22.59], [2.483, 2.748, 18.47], [7.62, 6.377, 24.525], [2.506, 5.193, 19.06], [0.823, 9.292, 18.973], [0.661, 5.327, 20.933], [6.569, 5.705, 16.637], [4.121, 3.572, 24.587], [4.262, 3.928, 19.13], [4.103, 9.188, 18.977], [5.822, 6.597, 20.478], [6.201, 4.2, 15.985], [5.911, 5.198, 19.035], [5.436, 4.909, 14.551], [4.322, 1.51, 12.848], [9.919, 3.948, 14.952], [9.096, 6.361, 16.18], [7.355, 10.487, 20.966], [10.46, 8.851, 17.098], [10.427, 2.313, 14.409], [7.582, 8.729, 16.844], [4.401, 9.342, 13.259], [6.161, 2.732, 19.306], [2.401, 5.649, 15.863], [9.733, 4.676, 16.536], [2.125, 6.052, 14.122], [1.828, 2.932, 16.929], [9.912, 1.189, 19.924], [8.231, 3.948, 17.079], [7.586, 7.737, 20.782], [9.05, 7.891, 17.027], [4.037, 2.544, 20.571], [4.246, 8.203, 12.312], [7.039, 6.06, 12.709], [9.563, 5.066, 18.979], [0.376, 2.316, 12.688]]}, "structure_after_r2SCAN": {"cell_angstrom": [10.5, 10.5, 30.0], "elements": "O Si O Si O O Si Si O Si O Si O O O O Si O O O O Si Si O O O Si O O O O O Si O O O O Si O O O O Si O O Si Si Si O O O Si O O Si O O O O O O Si Si O O O O O Si Si Si Si O Hf O O Hf O O O Hf Hf O O O Hf O Hf O Hf O O Hf O O O O Hf O O O O O Hf Hf O O Hf Hf O O Hf Hf O Hf O O Hf O O O O O O O O Hf O Hf O Hf O O O O O O Hf O O O Hf Hf Hf V O O O O O O O V O O O V V O Be V O O V O Be O O O", "tags": "0011100001111100010101111001100101010111011010111111001101100000000000111122222221121211112122221211111121212222222221211112222111221212111121111111111111111111111111111", "positions_angstrom": [[10.264, 2.8, 5.683], [2.263, 7.018, 7.228], [9.078, 7.33, 18.593], [7.71, 1.554, 13.999], [3.912, 8.126, 10.882], [3.798, 2.827, 8.472], [10.419, 5.594, 7.723], [8.931, 3.667, 6.192], [3.517, 6.931, 6.224], [5.962, 6.189, 13.717], [4.068, 0.824, 10.043], [3.357, 2.264, 9.898], [8.028, 4.051, 10.914], [6.065, 3.343, 12.342], [2.628, 7.058, 8.808], [5.298, 7.05, 8.048], [6.586, 6.3, 8.64], [9.228, 1.172, 14.61], [7.691, 7.498, 8.706], [8.864, 6.525, 10.808], [1.378, 5.684, 7.044], [0.464, 1.769, 11.076], [5.362, 0.06, 12.882], [6.623, 1.859, 10.11], [0.472, 0.171, 11.208], [4.754, 1.205, 6.531], [3.985, 2.627, 6.868], [6.002, 10.266, 11.372], [1.316, 1.81, 15.335], [5.816, 10.239, 8.502], [1.142, 0.468, 6.313], [6.263, 7.43, 14.649], [9.658, 3.0, 8.753], [4.566, 6.537, 12.854], [2.437, 2.69, 6.32], [3.524, 4.045, 13.118], [10.167, 6.987, 8.5], [7.606, 5.588, 11.187], [4.082, 3.288, 10.867], [6.609, 0.374, 13.915], [7.506, 3.908, 5.406], [1.28, 8.199, 10.731], [5.665, 0.498, 9.963], [3.308, 9.922, 7.623], [9.647, 2.269, 10.222], [5.055, 7.336, 6.461], [0.473, 9.459, 10.148], [9.054, 7.514, 9.539], [6.362, 5.838, 10.169], [8.107, 1.893, 12.448], [9.425, 9.004, 9.987], [3.154, 5.596, 12.819], [1.452, 8.335, 6.719], [1.031, 9.946, 8.72], [2.625, 7.335, 10.41], [1.818, 2.242, 10.351], [5.306, 8.948, 6.237], [2.494, 5.984, 11.394], [4.018, 6.338, 16.483], [5.923, 6.235, 5.596], [10.247, 4.506, 8.905], [1.723, 9.815, 7.298], [6.281, 4.722, 6.167], [6.855, 5.044, 7.656], [4.933, 3.802, 6.239], [8.547, 2.899, 7.575], [9.44, 5.187, 6.502], [0.447, 2.175, 8.168], [0.943, 2.064, 6.598], [4.836, 10.209, 7.196], [4.496, 2.981, 12.384], [7.222, 2.722, 11.371], [0.596, 3.406, 17.256], [7.866, 3.891, 19.055], [0.859, 6.17, 24.461], [0.854, 8.612, 24.522], [9.609, 2.224, 24.1], [2.605, 6.219, 22.502], [4.355, 6.169, 24.459], [2.606, 0.972, 22.518], [2.605, 7.465, 24.091], [2.648, 1.141, 20.309], [0.984, 2.349, 20.54], [9.605, 8.944, 22.709], [0.409, 1.037, 18.418], [6.108, 2.224, 24.1], [2.613, 7.8, 18.761], [5.758, 7.504, 16.574], [9.531, 9.811, 19.321], [2.627, 6.514, 20.37], [6.103, 6.223, 22.502], [6.072, 10.241, 18.893], [0.858, 4.806, 22.984], [2.606, 3.69, 22.703], [7.857, 8.612, 24.524], [0.856, 3.368, 24.519], [8.956, 2.246, 19.715], [9.606, 7.468, 24.093], [6.126, 7.653, 18.689], [2.84, 3.896, 16.014], [0.999, -0.184, 20.736], [4.417, 5.042, 20.83], [0.721, 7.604, 20.315], [9.614, 6.37, 20.42], [4.356, 10.058, 23.0], [2.716, 10.316, 18.772], [9.609, 6.22, 22.505], [1.086, 3.851, 19.229], [7.857, 10.06, 23.003], [6.108, 3.694, 22.705], [7.858, 0.926, 24.477], [2.607, 2.222, 24.1], [0.856, 10.058, 23.001], [9.61, 3.69, 22.701], [7.86, 4.806, 22.982], [0.86, 0.925, 24.477], [4.354, 8.61, 24.521], [5.988, 1.0, 20.446], [4.358, 0.924, 24.476], [7.222, 2.773, 14.926], [4.384, 7.593, 20.535], [4.602, 8.967, 16.979], [1.161, 5.779, 16.682], [6.107, 8.948, 22.713], [7.86, 3.369, 24.515], [6.107, 0.976, 22.518], [6.106, 7.466, 24.091], [5.328, 3.462, 16.998], [7.688, 9.02, 19.317], [4.307, -0.189, 20.82], [4.356, 4.806, 22.984], [2.605, 8.945, 22.71], [7.934, 4.966, 20.796], [9.607, 0.971, 22.519], [2.703, 2.58, 18.39], [7.854, 6.172, 24.455], [2.736, 5.012, 19.011], [1.055, 9.107, 18.909], [0.886, 5.128, 20.86], [6.83, 5.592, 16.567], [4.356, 3.367, 24.516], [4.493, 3.753, 19.085], [4.322, 9.021, 18.934], [6.054, 6.416, 20.413], [6.413, 4.105, 15.914], [6.137, 5.034, 18.952], [5.573, 4.829, 14.523], [4.414, 1.434, 12.866], [10.15, 3.865, 14.893], [9.333, 6.203, 16.099], [7.601, 10.314, 20.89], [10.676, 8.703, 17.03], [10.604, 2.22, 14.343], [7.82, 8.606, 16.803], [4.56, 9.257, 13.266], [6.399, 2.567, 19.288], [2.618, 5.555, 15.867], [9.949, 4.546, 16.493], [2.325, 6.023, 14.144], [2.075, 2.815, 16.875], [10.133, 1.005, 19.84], [8.462, 3.801, 16.995], [7.823, 7.553, 20.711], [9.278, 7.744, 16.953], [4.256, 2.35, 20.499], [4.372, 8.141, 12.296], [7.172, 5.929, 12.691], [9.784, 4.89, 18.901], [0.494, 2.319, 12.633]]}, "run_times": ["melt and quench of 2 cells with the learned potential PET-MAD, 64 runs (169 atoms): 3,076 to 5,686 s each on 4 vCPUs (AMD EPYC, Intel Xeon).", "r²SCAN relaxation, 127 runs (169 atoms): 107 to 1,197 s each on 16 vCPUs (AMD EPYC, Intel Xeon).", "HSE06 single point, 4 runs (169 atoms): 589 to 665 s each on 16 vCPUs (AMD EPYC)."]}